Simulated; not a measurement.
{"material": "A free film of polar orthorhombic (Pca2₁) ZrO2 with (011) faces, 8 layers of cations thick, at its crystal's own lattice, with 1 × (Cl⁻ added on the polarisation's positive face and H⁺ added on its negative one) in the cell", "series": ["A free film of polar orthorhombic (Pca2₁) ZrO2 with (011) faces, 8 layers of cations thick, at its crystal's own lattice. What changes is what cancels the polarisation's bound charge.", "A free film of a compound in the phase polar orthorhombic (Pca2₁) with (011) faces, 8 layers of cations thick, at its crystal's own lattice, with 1 × (Cl⁻ added on the polarisation's positive face and H⁺ added on its negative one) in the cell. What changes is the compound."], "method": "Plane-wave PAW DFT in VASP 6.6.1, with static nuclei and a 600 eV cutoff, on a neutral periodic film of Zr16O32HCl with 14 Å of vacuum and a dipole correction. It was cut from the crystal's r²SCAN+rVV10 structure (indexed on a cell of 5.273, 5.062 and 5.085 Å at 90.0°, 90.0° and 90.0°), with a face of 5.273 × 7.175 Å at 90.0°. Energies are on a 2×1 k-mesh that is shifted off Γ. Levels are on a 2×2 one with Γ, which can miss a band's edge, and so are HSE06's energies, as differences from r²SCAN+rVV10's. One-shot HSE06 is HSE06's energy and levels on r²SCAN+rVV10's orbitals, without self-consistency. There is no vibrational energy, substrate or electrode. The learned potential PET-MAD, with an electrostatic term of ours, relaxed 738 arrangements of a face on 1 cut of the crystal, with the inside held, and then 28 whole films. With its steps, r²SCAN+rVV10 relaxed 2 structures, and this is the lowest that keeps the phase. The others ended +0.17 eV from it. No larger cell was searched, and no other phase unless the film fell into it. Every atom was free, with no symmetry. The other functionals' values are single points on that structure and on its crystal's. By our own marks, a film keeps its phase if at most a twentieth of its middle layers' bonds break, as few are new, and as vectors they lie within 0.35 Å of the crystal's on average. A bond that moves by over 1.2 Å counts as broken.", "known_errors": ["We have no measured energy for this sort of ending.", "The crystals' ionisation energies in HSE06, one-shot or self-consistent, against 9 from photoemission on oxides and GaN: 7% off on average (our mark is 10%), and 3 are too large in size; the changes between them are 71% off (mark 50%), and 24 of 27 go the right way. This missed our marks.", "A search with twice the effort, from another seed, found a lower form, by over 0.02 J/m², in 3 of 34 films with an ending or moved ions that keep their phase. The largest gain was 0.09 J/m², or 8% of their mean surface energy.", "The records give the forms so found, but a film with no such start may have missed as much.", "With hydrogen on the faces, the levels depend on which of several nearly tied arrangements is lowest. In 33 of our first 94 watered films with several forms, those within 0.1 eV of each other differed by over 0.5 eV in the vacuum's step, and by up to 1.9 eV, or 30% of an ionisation energy.", "In PBEsol, Quantum ESPRESSO's energies for each area differ from VASP's by 1.1% on average, in 82 of our bare films.", "On average over the 319 of our bare ZrO2 films that had both, one-shot HSE06 differs from self-consistent HSE06 by 0.2% in the energy for each area, +0.05 eV (+0.6%) in the ionisation energy and +0.12 eV (+2.4%) in the gap."], "doubts": ["Some of these results are doubtful; see the notes after them."], "thickness_at_the_crystal's_density_nm": 1.43, "r²SCAN+rVV10_phase": "Of the 81 bonds that its middle has as cut, it has broken 0, and it has made 1 new. As vectors they lie 0.11 Å from the crystal's. The coordination there is 6.7. So it keeps its phase.", "energies": {"about": "The film's energy over that of its crystal and the gases, for the area of its two faces, so it's their mean. The cell takes up 1 HCl, as free molecules at 0 K.", "surface_energy_J_per_m2": {"r²SCAN+rVV10": 1.248, "r²SCAN": 1.043, "PBEsol": 0.974, "LDA": 1.141, "one-shot HSE06": 0.963, "HSE06": 0.961, "spread_as_percent_of_the_main_value": 23}, "the_compound's_usual_phase": "monoclinic (P2₁/c)", "the_film's_energy_over_that_phase's_crystal_and_the_gases_meV_per_cation": {"r²SCAN+rVV10": 403.1, "r²SCAN": 358.0, "PBEsol": 339.9, "LDA": 377.0, "one-shot HSE06": 346.6, "HSE06": 346.3}, "its_own_crystal's_part_of_that_meV_per_cation": {"r²SCAN+rVV10": 34.8, "r²SCAN": 50.0, "PBEsol": 52.3, "LDA": 40.1, "one-shot HSE06": 62.4, "HSE06": 62.7}, "energy_of_the_change_from_the_bare_film_eV": {"for": "each pair of charges", "r²SCAN+rVV10": -3.255, "r²SCAN": -3.054, "PBEsol": -2.828, "LDA": -3.119, "one-shot HSE06": -2.855, "HSE06": -2.854, "methods_agree_on_the_sign": "yes"}}, "r²SCAN+rVV10_stress": {"about": "The film's stress beyond its crystal's, as the mean of its two faces. It's positive where a face would shrink, and x is along the cell's first axis.", "surface_stress_N_per_m": {"xx": -0.11, "yy": 3.71, "xy": 0.08}}, "r²SCAN+rVV10_polarisation": {"the_crystal's_bound_charge_by_formal_charges": "0.91 e on each face of the cell (39 μC/cm²), positive on the bottom", "opposite_charge_of_the_moved_ions_e": 1, "cations'_mean_shift_against_the_anions_along_x_y_and_the_normal_A": {"in_the_crystal": [0.0, 0.205, -0.204], "in_the_film's_middle": [0.005, 0.219, -0.214]}, "about_that_shift": "The film's is the crystal's, plus the mean change in each middle cation's offset from the centre of the 8 anions that are its nearest in the unstrained crystal.", "that_shift_in_the_middle_along_the_crystal's_as_percent_of_it": 106}, "levels_eV": {"the_top's_vacuum_over_the_bottom's": {"r²SCAN+rVV10": -2.62, "r²SCAN": -2.64, "PBEsol": -2.45, "LDA": -2.4, "HSE06": -2.79}, "about_the_edges": "Against the vacuum beside each face. The film's own edges are its last filled and first empty levels, wherever in the film they lie. The crystal's edges are those of the bulk, placed by the mean potential at the middle layers' cations, so they leave out surface states and confinement.", "the_film's_own_edges": {"r²SCAN+rVV10": {"top": {"ionisation_energy": 5.78, "electron_affinity": 1.96}, "bottom": {"ionisation_energy": 8.4, "electron_affinity": 4.58}, "gap": 3.82}, "one-shot HSE06": {"top": {"ionisation_energy": 6.48, "electron_affinity": 1.52}, "bottom": {"ionisation_energy": 9.1, "electron_affinity": 4.14}, "gap": 4.96}, "HSE06": {"top": {"ionisation_energy": 6.28, "electron_affinity": 1.57}, "bottom": {"ionisation_energy": 9.07, "electron_affinity": 4.36}, "gap": 4.71}}, "the_crystal's_edges": {"r²SCAN+rVV10": {"top": {"ionisation_energy": 6.12, "electron_affinity": 1.73}, "bottom": {"ionisation_energy": 8.74, "electron_affinity": 4.36}, "gap": 4.38}, "one-shot HSE06": {"top": {"ionisation_energy": 6.86, "electron_affinity": 1.26}, "bottom": {"ionisation_energy": 9.49, "electron_affinity": 3.88}, "gap": 5.61}, "HSE06": {"top": {"ionisation_energy": 6.76, "electron_affinity": 1.26}, "bottom": {"ionisation_energy": 9.56, "electron_affinity": 4.05}, "gap": 5.5}}, "change_in_the_crystal's_ionisation_energy_from_the_bare_film_as_the_faces'_mean": {"r²SCAN+rVV10": 1.24, "one-shot HSE06": 1.23, "HSE06": 1.27, "methods_agree_on_the_sign": "yes"}, "a_triplet's_energy_over_this_state_in_r²SCAN+rVV10": "about 4.3. "}, "r²SCAN+rVV10_structure": {"about": "Coordinations are Hoppe's effective ones, with their weighted bond lengths. An anion's charge is Bader's, with its hydrogens'. A face's anions are those down to 1.2 Å under its outer layer of cations.", "space_group_within_0.05_A": "P1", "its_cut_leaves_two_like_faces": false, "the_crystal": {"coordination": 6.8, "bond_A": 2.148, "bader_charge_e": 2.68, "anions": ["4 O on 3 cations at 2.12 Å, -1.33 e", "4 O on 4 cations at 2.19 Å, -1.35 e"]}, "layers_of_cations_from_the_top": {"coordination": [5.3, 6.8, 6.7, 6.7, 6.7, 6.8, 6.5, 5.5], "bond_A": [2.095, 2.154, 2.146, 2.147, 2.149, 2.151, 2.142, 2.14], "bader_charge_e": [2.62, 2.69, 2.68, 2.68, 2.67, 2.68, 2.66, 2.6]}, "spacings_between_them_A": [1.619, 1.881, 1.75, 1.841, 1.735, 1.982, 1.404], "their_changes_from_the_crystal's_percent": [-9.8, 4.9, -2.4, 2.6, -3.3, 10.5, -21.7], "each_face's_anions_and_any_foreign_ones_inside": {"top": ["1 O on 2 cations at 2.07 Å, -1.31 e", "3 O on 3 cations at 2.13 Å, -1.32 e", "1 OH on 2 cations at 2.22 Å, -0.72 e"], "bottom": ["1 Cl on 1 cation at 2.38 Å, -0.64 e", "1 O on 2 cations at 1.98 Å, -1.25 e", "3 O on 3 cations at 2.11 Å, -1.29 e"]}, "cell_A": [[5.273, 0.0, 0.0], [0.0, 7.175, 0.0], [0.0, 0.0, 29.5]], "fractional_positions": {"H": "0.0135 0.9058 0.7634", "O": "0.3958 0.9718 0.7612; 0.2723 0.4977 0.7451; 0.8751 0.8828 0.7425; 0.7386 0.4557 0.7361; 0.1307 0.2107 0.6990; 0.2281 0.7502 0.6833; 0.6343 0.1425 0.6815; 0.7250 0.7179 0.6738; 0.3604 0.4634 0.6400; 0.8621 0.3981 0.6240; 0.2650 0.0026 0.6223; 0.7642 0.9633 0.6118; 0.1272 0.7156 0.5788; 0.2299 0.2549 0.5612; 0.6287 0.6437 0.5612; 0.7317 0.2176 0.5521; 0.3717 0.9635 0.5197; 0.2692 0.5086 0.5002; 0.8715 0.8940 0.4997; 0.7629 0.4685 0.4918; 0.1273 0.2159 0.4596; 0.6179 0.1329 0.4400; 0.2389 0.7620 0.4382; 0.7374 0.7174 0.4287; 0.8519 0.3756 0.3883; 0.3130 0.4715 0.3864; 0.2517 0.0206 0.3765; 0.7540 0.9720 0.3654; 0.6729 0.6150 0.3273; 0.1640 0.7381 0.3270; 0.2520 0.2537 0.3120; 0.7675 0.2407 0.3095", "Zr": "0.4558 0.2331 0.7358; 0.5141 0.7185 0.7336; 0.0133 0.4909 0.6863; 0.9671 0.9718 0.6734; 0.4629 0.7380 0.6180; 0.5266 0.2309 0.6142; 0.0286 0.9946 0.5575; 0.9657 0.4768 0.5560; 0.4689 0.2403 0.4969; 0.5329 0.7330 0.4918; 0.0319 0.5045 0.4409; 0.9626 0.9878 0.4301; 0.4680 0.7502 0.3721; 0.5261 0.2338 0.3646; 0.0025 0.4757 0.3286; 0.0222 0.0222 0.3129", "Cl": "0.9777 0.9210 0.2366"}}, "notes_on_the_results": {"doubts": ["The bare film that its change counts from is only metastable, 0.37 J/m² over one that has left the phase, in r²SCAN+rVV10."]}, "run_times": ["a crystal's r²SCAN+rVV10 relaxation in VASP, with steps from PET-MAD, 2 runs (12 atoms): 274 to 1,361 s each on 16 vCPUs (AMD EPYC).", "a search of the faces with the learned potential PET-MAD, 5 runs (48 to 50 atoms): 259 to 657 s each on 16 vCPUs (AMD EPYC, Intel Xeon).", "a film's r²SCAN+rVV10 relaxation in VASP, with steps from PET-MAD, 8 runs (48 to 50 atoms): 435 to 2,291 s each on 16 vCPUs (AMD EPYC, Intel Xeon).", "relaxations with the learned potential PET-MAD, 2 runs (48 to 50 atoms): 32 to 53 s each on 8 vCPUs (Intel Xeon).", "a film's single points in VASP, in r²SCAN+rVV10, r²SCAN, PBEsol and the LDA, with Bader's charges by critic2, 2 runs (48 to 50 atoms): 622 to 731 s each on 16 vCPUs (Intel Xeon).", "a film's r²SCAN+rVV10 single point in VASP, as a triplet (50 atoms): 1,599 s on 16 vCPUs (AMD EPYC).", "a film's one-shot HSE06 single point in VASP, after one in r²SCAN+rVV10, 2 runs (48 to 50 atoms): 748 to 767 s each on 16 vCPUs (AMD EPYC).", "a film's HSE06 single point in VASP, after one in r²SCAN+rVV10, 2 runs (48 to 50 atoms): 4,406 to 6,086 s each on 32 vCPUs (AMD EPYC).", "a crystal's single points in VASP, in r²SCAN+rVV10, r²SCAN, PBEsol and the LDA, with Bader's charges by critic2 (12 atoms): 174 s on 8 vCPUs (AMD EPYC).", "a crystal's one-shot HSE06 single point in VASP, after one in r²SCAN+rVV10, 3 runs (12 atoms): 171 to 197 s each on 8 vCPUs (AMD EPYC).", "a crystal's HSE06 single point in VASP, after one in r²SCAN+rVV10, 3 runs (12 atoms): 850 to 1,197 s each on 32 vCPUs (AMD EPYC).", "a crystal's single points in VASP, in r²SCAN+rVV10, r²SCAN, PBEsol and the LDA, with Bader's charges by critic2, 2 runs (12 atoms): 179 to 240 s each on 16 vCPUs (AMD EPYC).", "a molecule's r²SCAN+rVV10 relaxation in VASP, and its single points in the other functionals (2 atoms): 239 s on 16 vCPUs (AMD EPYC)."]}